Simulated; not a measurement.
{"formula": "AgRh2F11", "space_group": "I4/mcm", "property": "plasma frequency and Fermi velocity", "method": {"name": "r²SCAN", "program": "The DFT code and BoltzTraP2 26.3.1", "known_error": "In our tests on 28 metals, its plasma frequencies missed the measured ones by 13% in the median and were mostly too high, most of all in the magnets Fe and FeSn, at 1.7 and 2.6 times the measured."}, "notes": ["BoltzTraP2 interpolated the bands from 244 irreducible k-points. The sums over the Fermi surface are at 300 K, without spin–orbit coupling. The plasma frequency is Drude's, unscreened. All electrons are taken to have one mean free path λ, which isn't calculated. Correlations that make electrons heavier are left out.", "These are the figures of the magnetic order that is given, and can change much with that order.", "The remaining notes are on the crystal's structure and ground state.", "Without a U, r²SCAN can turn an insulating oxide or halide with moments into a metal.", "r²SCAN can give a metal moments that are too large, or that the real one lacks, and can choose the wrong order."], "caution": "The crystal's structure or ground state is in some doubt; see the notes after the results.", "values": {"plasma_frequency_eV": 0.52, "rms_fermi_velocity_1e5_m_per_s": 0.6, "resistivity_times_mean_free_path_1e-16_ohm_m2": 113, "lowest_plasma_frequency_eV": 0.47, "highest_plasma_frequency_eV": 0.55, "resistivity_times_mean_free_path_along_best_axis_1e-16_ohm_m2": 106, "resistivity_times_mean_free_path_along_worst_axis_1e-16_ohm_m2": 130, "spin_polarisation_of_current_percent": -100}, "structure": {"cell": {"a": 8.869, "c": 10.236}, "sites": [["Ag", "4a", 0, 0, 0.25], ["Rh", "8h", 0.1586, 0.6586, 0], ["F", "4d", 0, 0.5, 0], ["F", "8h", 0.3037, 0.8037, 0], ["F", "32m", 0.0552, 0.2344, 0.3708]], "relaxed_in": "r²SCAN", "starting_structure": "a calculated one from the Alexandria database"}, "ground_state": {"method": "r²SCAN", "program": "dft", "energy_above_hull_meV_per_atom": 48, "magnetic_order": "ferromagnetic", "kind_of_order_is_decided_in_this_method": false}, "notes_on_the_results": {"notes": ["The plasma frequency is 0.55 eV in the ab plane and 0.47 along c, with a root mean square of 0.52.", "The resistivity times λ is 106 × 10⁻¹⁶ Ω m² in the ab plane and 130 along c, with a harmonic mean of 113.", "The mean plasma frequency is 0.00 eV for the majority spin and 0.52 eV for the minority spin, which add in squares. In these sums the two spins have 0.00 and 0.42 states per eV and atom. With one relaxation time, the current's spin polarisation is 100%, in favour of the minority spin.", "The remaining notes are on the crystal's structure and ground state.", "The crystal's relaxation began in space group Ibam with 28 atoms in the primitive cell, and ended within 0.03 Å of the higher symmetry of space group I4/mcm.", "The magnetic order is undecided, since the lowest states are too close to rank with confidence.", "The ground state leaves out spin–orbit coupling, which is strong on Rh, and can change or remove the moments, and with them the order and any gap."]}, "run_times": {"this_property": ["r²SCAN single point with band energies, 7 runs (28 atoms, 6×6×6 k-mesh, spin-polarised): from 45 s (bands at 38 k-points) to 2.9 min (bands at 160 k-points) on 16 vCPUs (AMD EPYC), summing to 9.9 min.", "BoltzTraP2, band interpolation and Boltzmann transport, 3 runs (28 atoms, 14 bands): from 3 s (38 irreducible k-points) to 3 s (244 irreducible k-points) on 4 vCPUs (AMD EPYC), summing to 9 s.", "Together these used 2.6 vCPU-hours."]}}